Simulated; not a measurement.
{"film": "amorphous In–Ga–Zn oxide (In:Ga:Zn = 2:1:3)", "defect": "one added O", "series": "Added O atoms in amorphous In–Ga–Zn oxide (In:Ga:Zn = 2:1:3), from site to site", "method": "Plane-wave PAW DFT in our DFT code, at the one k-point (¼, ¼, ¼) and at the film's own fixed lattice. r²SCAN found the structures, with the middle of a smooth cutoff at 330 eV in the searches and then at 540 eV. HSE06, DD-PBE0 and HISS are single points at those structures, at 510 eV. DD-PBE0 has 1/ε∞ = 0.26 of exact exchange, by the film's calculated ε∞, and HISS is a double range-separated hybrid. An even number of electrons was relaxed without spin, and then tested for a lower magnetic state in r²SCAN, but in the hybrids only at a peroxide's saddles with a narrow gap. \"HSE06, relaxed\" is no single point, but has each structure converged again in HSE06. At each charge DFT relaxed starting structures about the site. Where a first round of those gave a form of the wanted sort, with an even number of electrons, a learned potential proposed more. The lowest form of that sort was taken, which needn't be the lowest in the cell. Where hops were searched, it then settled, step by step, into any lower minimum that it reaches with its charge kept, either over less than 0.2 eV or, if that minimum is no hop away, by a way no higher than its lowest hop. The film wasn't annealed about it. At −2 the added O is an oxide ion like the rest, and is taken to be the one that is left over when all O are matched to the perfect film's sites by the least movement. At 0 two O are bonded, as a peroxide. The first starts lay within about 3.5 Å of the chosen O, and were followed wherever they relaxed to. The charge −1, which has one hole within 4.2 Å of the added O, was searched from their forms. A single hole counts as trapped if two atoms have at least 0.45 of its spin in r²SCAN, by Hirshfeld's moments. r²SCAN tends to spread a hole, and to distort the film too little about it. It may find none where a hybrid would, and the hybrids' single points may bind one too weakly. That, or a missed form, would make the correlation energy U too low. So a hole was also relaxed in HSE06 directly, with the metals pushed back from one O near the defect, and the spin set there. It began from r²SCAN's lowest minimum, or from the form with no hole, and r²SCAN's starts may include its result. In \"HSE06, relaxed\", levels and comparisons between sites take the lower of the two forms, unless that hole went over 4.2 Å away. Where it's over 0.1 eV the lower, those comparisons leave out the other methods' values that involve this charge, as a film's means always do. They leave out those values in every method where HSE06's hole didn't stay at the defect, and r²SCAN's lies over 0.2 eV above one that spread or went elsewhere. A formation energy has the Fermi level at the same method's conduction edge, counts O from ½O₂ at rest, and has Kumagai and Oba's correction for a charge's images. A level (q/q′) is the Fermi level at which those charges' lowest forms tie. Unless they say otherwise, levels are counted from the same method's conduction edge in the perfect cell, with its atoms at rest, so a positive one is in the band. The valence edge is that cell's highest filled level, and a level under it means that the holes would rather be in the band. Two charges' forms may lie at different places, and what is calculated from both then includes the energy of that move. The edges are from a 2×2×2 mesh through Γ. Electrons that spread over more than a quarter of the atoms are the band's, and give no value. Atoms' charges and spins, lengths and harmonic wavenumbers are r²SCAN's, the last with all but the defect's own atoms held. A free energy adds the ideal gases, those atoms' modes and an O₂'s spin states, less the chosen O's three modes for each O of the film that those atoms include or replace, and no other change in the film's vibrations or edges. To see whether the glass itself had relaxed, each of r²SCAN's forms was undone and relaxed, which can miss a gain. A form one hop away wasn't, and may include one. It's the end of a hop that was recorded, and others may end lower. In, Ga and Zn count as bonded to O, F or N within 2.65, 2.35 and 2.5 Å, and to Cl within 0.35 more. Two anions are bonded within 2.1 Å, or 2.3 with Cl. A metal's count of O leaves out an added O₂. Its bond to O is broken or made if it passes that length by 0.15 Å on both sides. Coordinates are in Å from the middle of the defect's anions, or from the O that has most of a lone hole, as are a form's distances to the chosen site and to other forms. The film's change leaves out any atom that is added or taken out, with its bonds.", "film's_making": "The film is modelled by 7 cubic, periodic and stoichiometric cells of 162 atoms, with no surface and no hydrogen of their own. A learned potential cooled each from a melt, at 10 K/ps from 1,900 to 700 K, at no pressure. 3 more of this film's cells were dropped for beginning to crystallise. r²SCAN relaxed the cells to zero pressure, though a cube keeps a shear stress of about 1 GPa, and aged them: it put a vacancy (neutral, and +2) or a proton at each O, or a hydride beside each metal atom, relaxed, undid that and relaxed again, and kept any form that was over 0.04 eV lower with no O–O or metal–metal bond. A wider search can still find lower ones. A sputtered or ALD film isn't made so, and its structure may differ.", "known_errors": "At 30 sites of ten such defects in three compositions, r²SCAN's search was repeated with up to twice the starts and other random shakes. Of their 55 forms, 51 kept their energy within 0.05 eV. The other four differed by 0.3 to 0.5 eV (20 to 35% of r²SCAN's mean gap), two each way, so a search can miss a lower form. In cells four times as large, relaxed again in r²SCAN at the lower cutoff and with no new search, 55 formation energies moved by 0.13 eV, and 39 levels by 0.12 (root mean squares; both about 9% of that gap). Those of charged added O, of two holes and of two trapped electrons moved by up to 0.5. At the same structures, 16 r²SCAN levels differed in VASP by 0.04 eV, and 47 formation energies by 0.08 (root mean squares; 3 and 6% of that gap). From each method's conduction edge, 27 two-electron levels of added O, and of N, F or Cl in an O's place, lay on average 0.60 eV higher in r²SCAN than in the RPA with G₀W₀'s edge, and 0.42 higher in HSE06 (20 and 14% of G₀W₀'s gap). DD-PBE0's and HISS's differed from the RPA's by 2 and 4% of it (root mean squares).", "lab_check": "No energy or level of this defect in an amorphous film was compared with a measurement, so those and their trends with composition are unchecked. We found no sound measured energy of a peroxide of In, Ga or Zn. In crystals, the enthalpies of making Li₂O₂, SrO₂ and BaO₂ from their metals' oxides and O₂ were compared with measured ones, at 298 K and with r²SCAN's harmonic modes. HSE06's were too high by 0.29 eV for each added O (a root mean square; 49% of their size), which misses our bar of 0.2 eV, DD-PBE0's by 49%, HISS's by 41% and r²SCAN's by 27%. HSE06's changes between metals were off by 17% of the measured changes, within our bar of 50%. HSE06's gap of amorphous InGaZnO₄ is 21% under measured ones, and DD-PBE0's and HISS's are 8 to 9% over.", "cell": {"atoms": "In24 Ga12 Zn36 O90", "side_Å": 12.56, "film's_density_g/cm³": 6.06}, "site": "cell 6, site 121, an O that was chosen at random, apart from its cell's others", "cell's_gap_eV": {"r²SCAN": 1.0, "HSE06": 2.11, "DD-PBE0": 2.89, "HISS": 3.0, "HSE06, relaxed": 2.18}, "calculated_static_permittivity_in_the_correction": 14.4, "charges": [{"charge": "0", "starting_structures": "54", "it_is": "a peroxide ion", "bonds": ["O–O at 1.481 Å"], "its_anions": [{"atom": "O", "its_metals_(and_how_many_O_each_has)": "Ga at 1.91 Å (5 O), In at 2.38 Å (5 O)", "Bader_charge_e": -0.69}, {"atom": "O", "its_metals_(and_how_many_O_each_has)": "Zn at 2.01 Å (4 O), Zn at 2.02 Å (5 O), Zn at 2.15 Å (5 O)", "Bader_charge_e": -0.7}], "from_the_chosen_site_Å": 3.45, "film's_change": {"furthest_move": "Zn by 0.73 Å", "move_over_0.5_Å": "2 Zn and 1 O", "bonds_broken": "1 In–O, 1 Ga–O and 1 Zn–O"}, "atoms_within_3.5_Å_xyz": "O -0.58 0.45 0.03; O 0.58 -0.45 -0.03; Ga -1.71 0.22 -1.50; Zn 1.26 -0.05 1.98; Zn 0.00 -2.21 -0.83; Zn 1.89 0.07 -1.46; In -2.06 0.17 1.87; O -1.99 -1.66 -1.08; O -0.37 -0.73 2.71; O 1.85 1.98 -1.22; O 1.02 2.06 2.05; O -1.23 2.38 -1.80; O -2.09 2.15 1.39; O -0.53 -3.30 0.70; O 2.90 -1.11 1.54", "its_own_atoms'_wavenumbers_cm⁻¹": [873, 507, 441, 373, 290, 267], "formation_energy_eV": {"r²SCAN": 0.79, "HSE06": 0.96, "DD-PBE0": 0.94, "HISS": 0.75, "HSE06, relaxed": 0.95}, "to_add_for_a_free_energy_eV": {"against": "0.2 bar of O₂"}}, {"charge": "−1", "starting_structures": "17, of which 7 trapped their charge on other atoms", "its_anions": [{"atom": "O", "its_metals_(and_how_many_O_each_has)": "Zn at 1.92 Å (5 O), Ga at 1.92 Å (5 O), Zn at 1.96 Å (4 O), Zn at 2.08 Å (5 O)", "Bader_charge_e": -1.2, "spin": 0.18}], "atoms_with_at_least_0.1_of_the_hole's_spin": [{"atom": "O", "its_metals_(and_how_many_O_each_has)": "Zn at 1.95 Å (4 O), Zn at 1.99 Å (5 O), Zn at 2.05 Å (5 O), In at 2.25 Å (5 O)", "Bader_charge_e": -1.12, "spin": 0.28, "is_the_defect's_own_atom": false}, {"atom": "O", "its_metals_(and_how_many_O_each_has)": "Zn at 1.92 Å (5 O), Ga at 1.92 Å (5 O), Zn at 1.96 Å (4 O), Zn at 2.08 Å (5 O)", "Bader_charge_e": -1.2, "spin": 0.18, "from_the_first_Å": 2.61, "is_the_defect's_own_atom": true}, {"atom": "O", "its_metals_(and_how_many_O_each_has)": "Zn at 1.97 Å (5 O), Ga at 1.97 Å (5 O), Zn at 2.05 Å (5 O), In at 2.23 Å (6 O)", "Bader_charge_e": -1.24, "spin": 0.13, "from_the_first_Å": 4.01, "is_the_defect's_own_atom": false}, {"atom": "Zn", "Bader_charge_e": 1.37, "spin": 0.12, "from_the_first_Å": 1.99, "is_the_defect's_own_atom": false}], "from_the_chosen_site_Å": 5.45, "film's_change": {"furthest_move": "O by 1.17 Å", "move_over_0.5_Å": "4 O, 2 Zn, 1 Ga and 1 In", "bonds_broken": "1 In–O, 1 Ga–O and 3 Zn–O", "bonds_made": "2 In–O and 3 Zn–O"}, "atoms_within_3.5_Å_xyz": "O 0.00 0.00 0.00; Zn -0.72 1.60 -0.78; Ga 0.42 0.80 1.70; Zn 1.45 -0.22 -1.29; Zn -1.43 -1.32 -0.72; O -1.75 0.32 -1.91; O 0.38 2.50 0.70; O -2.05 -1.34 1.17; O 0.36 -0.77 2.71; O 2.12 1.57 -1.37; O 2.35 0.92 1.60; O 2.62 -1.45 -0.32; O -0.16 -2.78 -1.29; O -1.24 1.45 2.50; O -2.61 1.90 0.13; O 1.03 -0.75 -3.08", "formation_energy_eV": {"r²SCAN": 0.25, "HSE06": 0.79, "DD-PBE0": 0.46, "HISS": 0.43, "HSE06, relaxed": 0.68}, "of_which_the_images'_correction_in_r²SCAN_eV": 0.07, "the_hole_as_it_relaxed_in_HSE06_directly,_with_that_method's_lengths_and_spins": {"its_anions": [{"atom": "O", "its_metals_(and_how_many_O_each_has)": "Ga at 1.92 Å (5 O), Zn at 1.93 Å (5 O), Zn at 1.95 Å (4 O), Zn at 2.01 Å (5 O)", "spin": 0.05}], "atoms_with_at_least_0.1_of_the_hole's_spin": [{"atom": "O", "its_metals_(and_how_many_O_each_has)": "Zn at 2.00 Å (4 O), Zn at 2.07 Å (5 O), Zn at 2.33 Å (5 O), In at 2.35 Å (6 O)", "spin": 0.73, "is_the_defect's_own_atom": false}], "from_the_chosen_site_Å": 5.43, "from_the_other_charges'_forms_Å": {"0": 7.0, "−2": 0.1}, "film's_change": {"furthest_move": "O by 1.23 Å", "move_over_0.5_Å": "4 O, 2 Zn, 1 Ga and 1 In", "bonds_broken": "2 In–O, 1 Ga–O and 5 Zn–O", "bonds_made": "2 In–O and 3 Zn–O"}, "formation_energy_eV": {"HSE06, relaxed": 0.68}}}, {"charge": "−2", "starting_structures": "39", "it_is": "an oxide ion", "its_anions": [{"atom": "O", "its_metals_(and_how_many_O_each_has)": "Zn at 1.90 Å (4 O), Ga at 1.91 Å (5 O), Zn at 1.95 Å (4 O), Zn at 2.09 Å (5 O)", "Bader_charge_e": -1.31}], "from_the_chosen_site_Å": 5.35, "film's_change": {"furthest_move": "O by 1.66 Å", "move_over_0.5_Å": "6 O, 3 Zn, 1 Ga and 1 In", "bonds_broken": "2 In–O, 1 Ga–O and 9 Zn–O", "bonds_made": "3 In–O and 4 Zn–O"}, "atoms_within_3.5_Å_xyz": "O 0.00 0.00 0.00; Zn -0.96 1.40 -0.86; Ga 0.50 0.69 1.71; Zn 1.40 -0.38 -1.30; Zn -1.35 -1.43 -0.72; O -2.02 -1.56 1.12; O -2.03 0.01 -1.95; O 0.43 -0.94 2.66; O 2.14 1.39 -1.34; O 0.63 2.53 1.23; O 2.47 0.70 1.57; O -1.26 1.21 2.51; O 2.60 -1.64 -0.38; O -2.66 1.78 0.16; O -0.17 -2.94 -1.32; O 0.96 -0.91 -3.09; In -3.05 0.33 1.66", "its_own_atoms'_wavenumbers_cm⁻¹": [561, 507, 434], "formation_energy_eV": {"r²SCAN": -0.57, "HSE06": -0.68, "DD-PBE0": -1.39, "HISS": -1.74, "HSE06, relaxed": -0.73}, "of_which_the_images'_correction_in_r²SCAN_eV": 0.28, "to_add_for_a_free_energy_eV": {"against": "0.2 bar of O₂"}}], "between_the_charges'_forms_in_r²SCAN_Å": {"0 and −1": 7.0, "0 and −2": 6.9, "−1 and −2": 0.2}, "levels_from_the_conduction_edge_eV": {"(0/−2)": {"r²SCAN": -0.68, "HSE06": -0.82, "DD-PBE0": -1.16, "HISS": -1.24, "HSE06, relaxed": -0.84}, "(0/−1)": {"r²SCAN": -0.54, "HSE06": -0.17, "DD-PBE0": -0.48, "HISS": -0.31, "HSE06, relaxed": -0.27}, "(−1/−2)": {"r²SCAN": -0.81, "HSE06": -1.47, "DD-PBE0": -1.85, "HISS": -2.17, "HSE06, relaxed": -1.41}}, "those_levels_over_the_valence_edge_eV": {"(0/−2)": {"r²SCAN": 0.33, "HSE06": 1.29, "DD-PBE0": 1.73, "HISS": 1.76, "HSE06, relaxed": 1.34}, "(0/−1)": {"r²SCAN": 0.46, "HSE06": 1.94, "DD-PBE0": 2.42, "HISS": 2.69, "HSE06, relaxed": 1.91}, "(−1/−2)": {"r²SCAN": 0.19, "HSE06": 0.64, "DD-PBE0": 1.04, "HISS": 0.83, "HSE06, relaxed": 0.77}}, "correlation_energy_U,_the_second_electron's_level_less_the_first's_eV": {"r²SCAN": -0.27, "HSE06": -1.3, "DD-PBE0": -1.37, "HISS": -1.85, "HSE06, relaxed": -1.14}, "stablest_of_these_charges_at_the_conduction_edge,_before_any_hop": {"r²SCAN": "−2", "HSE06": "−2", "DD-PBE0": "−2", "HISS": "−2", "HSE06, relaxed": "−2"}, "those_methods_agree_on_it": true, "notes": ["At charge −2, this is the form into which it settled while its hops were searched, 0.05 eV under the first search's lowest in r²SCAN.", "At charge −1, the film doesn't go back once the defect is undone, but in r²SCAN stays 0.35 eV over where it began.", "At charge −2, the film doesn't go back once the defect is undone, but in r²SCAN stays 0.35 eV over where it began."], "note_on_the_runs": "A run of rough relaxations has up to four, with the time of all and the steps of the longest.", "run_times": ["rough r²SCAN relaxations of a search, in our DFT code, 52 runs (162 to 163 atoms): 141 to 2,263 s each on 4 vCPUs (AMD EPYC, AMD EPYC 9755, Intel Xeon).", "relaxations with a learned potential, and not DFT, 2 runs (163 atoms): 6 s each on one shared H100.", "r²SCAN relaxation and single point, in our DFT code, 13 runs (162 to 163 atoms): 141 to 706 s each on 8 vCPUs (AMD EPYC, AMD EPYC 9755, Intel Xeon, Intel Xeon 6975P-C).", "single points in HSE06, DD-PBE0, HISS, with the search for lower states, in our DFT code, 6 runs (163 atoms): 38 to 147 s each on one H100.", "HSE06 relaxation and single point, in our DFT code, 8 runs (163 atoms): 21 to 72 s each on one H100.", "r²SCAN force constants by finite differences, in our DFT code, 4 runs (162 to 163 atoms): 261 to 1,403 s each on 8 vCPUs (AMD EPYC 9755, Intel Xeon).", "the molecule O₂ in each method, in our DFT code (2 atoms): 46 s on one H200.", "rough r²SCAN relaxations of a search, in our DFT code (162 atoms): 36 s on 8 vCPUs (AMD EPYC).", "single points in HSE06, DD-PBE0, HISS, with the search for lower states, in our DFT code (162 atoms): 43 s on one H200.", "HSE06 relaxation and single point, in our DFT code (162 atoms): 19 s on one H200.", "single points in r²SCAN, HSE06, DD-PBE0, HISS, with the search for lower states, in our DFT code (162 atoms): 98 s on one H200.", "single points in HSE06, with the search for lower states, in our DFT code (162 atoms): 36 s on one H200."]}